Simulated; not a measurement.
{"formula": "Nb3AlN", "space_group": "Cmcm", "property": "optical response and colour of a metal", "method": {"name": "r²SCAN", "program": "dft", "known_error": "In our tests on 21 metals, its reflectance near 633 nm missed the measured one by 4 percentage points in the median, but by 19 to 28 in copper, TiN and AuAl₂, and in an earlier test by 38 in VN."}, "notes": ["The spectrum is that of independent particles, without local fields or spin–orbit coupling. The free electrons' damping isn't calculated, but taken as 0.1 eV. The transitions between bands are smeared by 0.1 eV, and their lifetimes, which would smooth peaks and dips, are left out.", "A reflectance is a flat surface's at normal incidence, and the colour is that of its mirror reflection in daylight. They and ε are means over polarisations. The film is free-standing and has that mean ε, and the sunlight is AM1.5G. The sphere is far smaller than the wavelength, and a value for a range is a mean over photon energy.", "The lowest plasmon is taken as the first energy at which ε₁ rises through zero with an ε₂ under 2, or under 5 if that zero is sharp. The strongest peak of energy loss can lie far higher. Over 8 eV ε₁ often grazes zero, so the plasmon can be many eV wide, and another zero could have counted. Its energy hasn't been tested against measurement."], "structure": {"cell": {"a": 3.252, "b": 10.704, "c": 8.433}, "sites": [["Nb", "4c", 0, 0.0429, 0.25], ["Nb", "8f", 0, 0.3676, 0.0477], ["Al", "4c", 0, 0.7439, 0.25], ["N", "4a", 0, 0, 0]], "relaxed_in": "r²SCAN", "starting_structure": "a calculated one from the Open Quantum Materials Database"}, "values": {"unscreened_plasma_energy_of_free_electrons_eV": 3.89, "least_unscreened_plasma_energy_over_polarisations_eV": 3.16, "polarisation_of_plasmon_and_onset": "along c", "lowest_plasmon_eV": 19.68, "interband_onset_eV": null, "reflectance_percent": {"450 nm": 54, "550 nm": 56, "633 nm": 56, "650 nm": 56}, "permittivity_at_633_nm": {"ε1": 3.0, "ε2": 25}, "interband_ε2": {"0.5 eV": 53, "0.75 eV": 40, "1 eV": 33, "1.25 eV": 30, "1.5 eV": 30, "2 eV": 25, "3 eV": 17, "5 eV": 9.4}, "colour_CIELAB": {"L*": 79, "a*": 0, "b*": 2, "C*": 2}, "sunlight_absorbed_by_an_opaque_piece_percent": 42, "daylight_through_a_10_nm_film_percent": 18, "width_of_hyperbolic_range_eV": 0.0, "absorption_of_a_small_sphere_in_water_um2_per_um3": {"400 to 700 nm": 12, "700 to 1350 nm": 4.5}, "mean_interband_ε2_from_800_to_2500_nm": 36}, "ground_state": {"method": "r²SCAN", "program": "dft", "energy_above_hull_meV_per_atom": 49, "magnetic_order": "none"}, "notes_on_the_results": {"notes": ["The free electrons' plasma energy is 3.89 eV (3.2 along a, 3.4 along b and 4.9 along c). The plasmon is given for light polarised along c, where the crystal conducts best. That polarisation's ε₁ first rises through zero at 1.07 eV, but with an ε₂ of 22 that is too damped to count as a plasmon. The lowest zero that is sharp, or has little loss, is the plasmon at 19.68 eV.", "For light polarised along c, the ε₂ of the transitions between bands is already over 1 at 0.3 eV, the lowest energy that is looked at, so no onset is given. A clear window, in which it stays under 1 just above the plasmon, is looked for only where the plasmon lies under 5 eV.", "At 633 nm, by axis, ε is −1.7 + 24i along a, 3.7 + 29i along b and 6.9 + 23i along c. Depending on the polarisation, it reflects 58% along a, 58% along b and 52% along c, a contrast of 5 points by the unrounded values.", "The absorption of a small sphere of it in water has no strong, clear peak between 0.5 and 5 eV, but rises to 54 μm² per μm³ by 5 eV. The sphere's plasmon needs ε₁ near −3.5 and a small ε₂.", "From 2.29 eV to 2.86 eV, ε₁ is negative for one polarisation and positive for another, and that is the widest of several such stretches. But to count as hyperbolic it has to be larger in size than ε₂ in both, and no such range is 0.05 eV wide. Within that stretch it comes nearest at 2.52 eV, where ε is 1.2 + 19i along a, 0.26 + 23i along b and −1.6 + 19i along c."]}, "run_times": {"this_property": ["r²SCAN single point with independent-particle optics (10 atoms, 432 k-points, 216-point k-mesh for the optics, 124 bands, k·p interpolation between the k-points): 89 s on 4 vCPUs (AMD EPYC)."]}}